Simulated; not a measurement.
{"property": "binding of a point defect to a dislocation", "host": "SiC", "host_structure": "4H", "dislocation": "basal 90° Shockley partial", "burgers_vector": "1/3⟨1-100⟩, 1.78 Å long", "line": "⟨11-20⟩", "glide_plane": "(0001)", "core": "C core", "form": "glide set, with the single-period reconstruction, which in r²SCAN lies 0.08 eV/Å above the lowest form found", "defect": "Mo in place of Si", "series": ["Substitutes for Si, and its vacancy, at the basal 90° Shockley partial (C core; single period) in 4H-SiC, by defect", "Mo in place of Si at the dislocations of 4H-SiC, by dislocation"], "definition": "The defect's energy in the perfect crystal less that at its best place found at the core, each over the same cell without it, so that a positive value means attraction. The defect is defined by the atoms added and removed, and may take any shape. The main value has the Fermi level at the middle of each method's own gap, and on each side the charge that HSE06 makes stable there, among those found. The cores' own bands keep their filling.", "cell": "A periodic cell of 896 atoms, 12.3 Å long along the line, has two straight dislocations of opposite sign, joined by a ribbon of single Shockley stacking fault. Each lies 19 Å from the nearest other, and the cell was strained to cancel its mean stress, except along the line. The two cores are chemically unlike. One dislocation takes the defect.", "method": "Plane-wave PAW DFT in our DFT code, at 0 K, with no vibrations or spin–orbit coupling. Every run has a cutoff of 330 eV (the middle of its fade, and below the program's default for many elements) and Gaussian smearing of 0.01 eV. r²SCAN relaxed the structures, at its own lattice. The values in HSE06 and a dielectric-dependent r²SCAN hybrid (15.1% exact exchange, which is 1/ε∞ in r²SCAN) are single points on those. Each supercell's energy follows our DFT code's search for lower electronic states, magnetic ones included. The reference is a perfect supercell of 896 atoms with the same length along the line. Forces are under 0.02 eV/Å, at the k-point (¼, ¼, ¼). Charged cells have Kumagai and Oba's correction, with r²SCAN's static permittivity (a mean of 10.0), and the two cells are aligned by the potential at the atoms farthest from the cores. A charge counts only where our own test finds its carriers bound to the defect, and not spread through the cell or along a core. A carrier that only a hybrid's own relaxation would trap is missed.", "search": "At the core the learned potential PET-MAD made 56 relaxations, from unlike sites and from random leaps. At each charge of the main search another learned potential relaxed 34 starts. DFT relaxed 17 structures: the lowest of those and some sites picked for their strain or bonding, and at other charges its own lowest and some with a bond opened. The perfect crystal was searched likewise, with 13 in DFT.", "known_errors": "This kind of calculation missed its small check against measurements. In Si, r²SCAN binds neutral O 44% and neutral B 90% more strongly than measured, and neutral Au 53% more weakly, though measurements average over sites. A weaker check of sites, mostly against images of nitride alloys, passed with 9 of 10: in eight cases in GaN, AlN and diamond (four from one experiment) r²SCAN puts the solute on the observed side of the core, as its size alone would, and in GaN it picks the dislocation that gathers more Al, but not the one that gathers more Mg. Binding energies in other hosts, and the charge levels, are unchecked. In 15 repeats, a cell with 1.8 times the atoms changed r²SCAN's binding by 0.025 eV (3%) on average, and by up to 0.08 eV (20%) for a charged dopant in GaAs. In 5, a longer line changed it by 0.016 eV (1%) on average. In 29 random cases, two searches from different seeds, one twice as wide and neither with exchanges of atoms, gave main values within 0.05 eV in 25. For a vacancy and an interstitial in SiC they differed by 0.6 and 0.7 eV (19 and 66%). In 6 cases the energy at some charge differed by over 0.1 eV, so the other charges and the levels are less sure. On 67 bindings in 14 semiconductors, r²SCAN in VASP differed by 0.024 eV (2%) on average, and at most by 0.18 eV (43%), for Cu in InP. That leaves out five in which VASP ended in another spin state, and those in which it gave no value. In 58 tests of r²SCAN, PBEsol and RPBE on small cells, these settings gave forces within 0.5% of those at 600 eV with the default cores.", "doubts": ["Some of these results are doubtful; see the notes after them."], "charge": {"at_the_core": 0, "in_the_perfect_crystal": 0}, "binding_energy_eV": {"r²SCAN": 2.12, "HSE06": 1.85, "dielectric-dependent r²SCAN hybrid": 1.89}, "by_charge": {"+2": {"r²SCAN in the perfect crystal": "4 C at 1.96 Å, 0.0 μB", "binding_eV": {"r²SCAN": 1.61, "HSE06": 1.61}}, "+1": {"r²SCAN at the core": "4 C at 1.86–2.31 Å, 1.0 μB", "r²SCAN in the perfect crystal": "4 C at 1.98–2.01 Å, 1.0 μB", "binding_eV": {"r²SCAN": 1.72}}, "0": {"r²SCAN at the core": "4 C at 1.82–2.25 Å, 0.0 μB", "r²SCAN in the perfect crystal": "4 C at 2.03–2.07 Å, 2.0 μB", "binding_eV": {"r²SCAN": 2.12, "HSE06": 1.85}}, "−1": {"r²SCAN at the core": "3 C at 1.82–2.14 Å, 1.0 μB", "r²SCAN in the perfect crystal": "4 C at 2.05–2.09 Å, 3.0 μB, and metastable, as freeing carriers to a band gains 0.10 eV"}, "−2": {"r²SCAN at the core": "leaves electrons in a band", "r²SCAN in the perfect crystal": "4 C at 2.05–2.29 Å, 0.0 μB, and metastable, as freeing carriers to a band gains 0.68 eV"}}, "charge_levels": {"about": "Transitions between the charges that count, in eV above the perfect crystal's valence edge, so with no shallow, hydrogen-like ones. HSE06 has only the charges that r²SCAN makes stable, or nearly so, in or near its gap, at the core or in the crystal. The core's are given only within the window in which the clean core stays neutral, as judged by the clean array's bands and by opening a bond to trap two carriers.", "r²SCAN": {"crystal's_gap": 2.61, "in_the_perfect_crystal": {"+2/+1": 0.33, "+1/0": 0.88}, "window": [0.51, 2.07], "at_the_core": {"0/−1": 1.64}, "binding_eV_with_the_Fermi_level_at_the_window's_ends": [1.75, 2.55]}, "HSE06": {"crystal's_gap": 3.14, "in_the_perfect_crystal": {"+2/+1": 0.54, "+1/0": 1.19, "0/−1": 3.08}, "window": [0.51, 2.61], "at_the_core": {"+2/+1": 0.72, "+1/0": 0.78, "0/−1": 1.96}, "binding_eV_with_the_Fermi_level_at_the_window's_ends": [1.61, 2.5]}}, "structures_in_r²SCAN": {"about": "Of the main states. Atoms are given in Å from the guest, with z along the line, and at the core y normal to (0001). The crystal's nearest neighbours are 1.89 Å apart. A Löwdin charge depends on its basis, and suits only a comparison of the two places.", "clean_core": {"period_ang": 3.08, "in_6.16_ang_of_line": {"rings_of_3_4_5_or_7_atoms": {"5": 2, "7": 6}, "atoms_without_their_four_usual_neighbours": {"C bonded to 1 C and 3 Si": 4}}, "shortest_and_longest_bonds_ang": {"Si–C": [1.82, 1.99], "C–C": [1.72, 1.72]}, "least_and_greatest_bond_angle_deg": [96, 134]}, "at_the_core": {"ang_from_the_core's_middle": 1.3, "side": "away from the extra half-plane (stretched)", "clean_site's_Voronoi_volume_percent_over_the_crystal's": 2.7, "clean_site's_neighbours": {"C": 4}, "electron's_potential_energy_at_the_clean_site_over_the_far_atoms'_eV": -0.18, "nearest_atoms": "4 C at 1.82–2.25 Å", "ang_off_its_site": 0.48, "host_atoms_that_moved_over_0.3_bonds": 1, "Lowdin_charge_e": 1.05, "moment_added_to_the_cell_muB": 0.0, "atoms": ["Mo 0.00 0.00 0.00", "C 0.09 -0.85 -1.61", "C 0.17 1.99 -0.12", "C -0.54 -0.81 1.92", "C -2.13 -0.69 -0.28", "C 2.30 -0.64 0.01", "Si -0.77 2.51 1.46", "Si 0.04 -2.60 1.53", "Si -0.74 2.53 -1.71", "Si 0.11 -2.69 -1.63", "Si 0.65 0.02 -3.08", "Si -2.94 0.00 1.22", "Si 0.40 -0.02 3.24", "Si 2.04 2.56 -0.08", "Si -2.71 0.00 -1.89", "C -0.70 -3.24 -0.07"]}, "in_the_perfect_crystal": {"nearest_atoms": "4 C at 2.03–2.07 Å", "ang_off_its_site": 0.09, "host_atoms_that_moved_over_0.3_bonds": 0, "Lowdin_charge_e": 0.96, "moment_added_to_the_cell_muB": 2.0, "guest's_Hirshfeld_moment_muB": 1.46, "relaxation_volume_from_the_cell's_pressure_ang3": 7.7, "atoms": ["Mo 0.00 0.00 0.00", "C 0.98 -0.59 -1.68", "C 0.98 -0.59 1.68", "C -1.95 -0.59 0.00", "C 0.00 2.07 0.00", "C 0.00 -3.02 0.00", "Si -1.82 -2.45 0.00", "Si 0.91 -2.45 -1.57", "Si 0.91 -2.45 1.58", "Si 0.00 0.09 -3.11", "Si 0.00 0.09 3.12", "Si -2.71 0.09 -1.56", "Si -2.71 0.09 1.56", "Si 2.71 0.09 -1.56", "Si 2.71 0.09 1.56", "Si -0.89 2.62 -1.55", "Si -0.89 2.62 1.55", "Si 1.79 2.62 0.00"]}}, "notes_on_the_results": {"doubts": ["With the guest replaced by Si again, the dislocation relaxed up to 0.35 eV below the clean cell in r²SCAN. In every method such a fall is taken off the binding of each state whose core has changed in that way, which the main one's hasn't. A state that is only about halfway there is unsure by the whole fall, and a level includes any difference between its two charges' falls."]}, "run_times": ["r²SCAN relaxation of the host alone in the dipole's cell, with a search for lower electronic states, in our DFT code (896 atoms): 529 s on 32 vCPUs (AMD EPYC).", "a search of a defect's sites and shapes, with the learned potential PET-MAD, 2 runs (896 atoms): 214 to 507 s each on 16 vCPUs (AMD EPYC, Intel Xeon).", "r²SCAN relaxation of the defect in the dipole's cell, with a search for lower electronic states, in our DFT code, 17 runs (896 atoms): 64 to 322 s each on one H100.", "relaxations with a learned potential, and not DFT, 10 runs (896 atoms): 9 to 11 s each on one shared H100.", "r²SCAN relaxation of the host after the guest has left, in the dipole's cell, with a search for lower electronic states, in our DFT code, 5 runs (896 atoms): 34 to 37 s each on one H100.", "HSE06 single point of the defect in the dipole's cell, with a search for lower electronic states, in our DFT code, 4 runs (896 atoms): 78 to 172 s each on one H100.", "HSE06 single point of the host alone in the dipole's cell, with a search for lower electronic states, in our DFT code (896 atoms): 61 s on one H200.", "r²SCAN relaxation of carriers that the clean core traps, in the dipole's cell, with a search for lower electronic states, in our DFT code, 2 runs (896 atoms): 3,020 to 3,118 s each on 32 vCPUs (AMD EPYC).", "dielectric-dependent r²SCAN hybrid single point of the defect in the dipole's cell, with a search for lower electronic states, in our DFT code (896 atoms): 167 s on one H100.", "dielectric-dependent r²SCAN hybrid single point of the host alone in the dipole's cell, with a search for lower electronic states, in our DFT code (896 atoms): 83 s on one H100.", "r²SCAN relaxation of the host alone in the perfect supercell, with a search for lower electronic states, in our DFT code (896 atoms): 455 s on 32 vCPUs (AMD EPYC).", "r²SCAN relaxation of the defect in the perfect supercell, with a search for lower electronic states, in our DFT code, 13 runs (896 atoms): 842 to 5,168 s each on 32 vCPUs (AMD EPYC).", "HSE06 single point of the defect in the perfect supercell, with a search for lower electronic states, in our DFT code, 3 runs (896 atoms): 71 to 145 s each on one H100.", "HSE06 single point of the host alone in the perfect supercell, with a search for lower electronic states, in our DFT code (896 atoms): 61 s on one H200.", "HSE06 single point of the defect in the perfect supercell, with a search for lower electronic states, in our DFT code (896 atoms): 161 s on one H200.", "dielectric-dependent r²SCAN hybrid single point of the defect in the perfect supercell, with a search for lower electronic states, in our DFT code (896 atoms): 93 s on one H100.", "dielectric-dependent r²SCAN hybrid single point of the host alone in the perfect supercell, with a search for lower electronic states, in our DFT code (896 atoms): 88 s on one H100."]}